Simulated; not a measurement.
{"formula": "ZnSe", "space_group": "P6_3mc", "property": "band gap under pressure", "method": {"name": "r²SCAN, from cells of slightly less and more volume with the shape and atoms relaxed, at 0 K", "program": "dft", "known_error": "In our tests of r²SCAN on nine mostly stiff crystals without moments, the gap's dE/d ln V was on average 1.0 eV from the measured one and its dE/dP 7 meV per GPa, though a soft crystal's error per GPa can be many times that."}, "notes": ["The remaining notes are on the crystal's structure and ground state.", "A crystal with this formula and space group has been made, but this one began from another, predicted structure, and needn't have the same arrangement of atoms.", "The gap in r²SCAN is typically 20 to 30% too narrow, by our tests."], "values": {"gap_slope_with_pressure_meV_per_GPa": 65.8, "gap_slope_with_log_volume_eV": -4.29, "least_direct_gap_slope_with_log_volume_eV": -4.29, "hydrostatic_bulk_modulus_GPa": 65.2}, "measured": ["Measured on ZnSe (F-43m): bulk modulus 59.5 GPa.", "Measured on ZnSe (F-43m): bulk modulus 64.57 GPa.", "Measured on ZnSe (zincblende, F-43m): bulk modulus 62 GPa (ultrasonic).", "Measured on ZnSe (F-43m): pressure slope of the gap 71.7 meV/GPa (linear coefficient).", "Measured on ZnSe (zincblende, F-43m): pressure slope of the gap 70 meV/GPa."], "structure": {"cell": {"a": 4.005, "c": 32.732}, "sites": [["Zn", "2a", 0, 0, 0], ["Zn", "2a", 0, 0, 0.2003], ["Zn", "2b", "1/3", "2/3", 0.1001], ["Zn", "2b", "1/3", "2/3", 0.4001], ["Zn", "2b", "1/3", "2/3", 0.8002], ["Se", "2a", 0, 0, 0.075], ["Se", "2a", 0, 0, 0.2752], ["Se", "2b", "1/3", "2/3", 0.1752], ["Se", "2b", "1/3", "2/3", 0.475], ["Se", "2b", "1/3", "2/3", 0.8751]], "relaxed_in": "r²SCAN", "starting_structure": "a guess, made by putting other elements into another crystal's structure, and relaxing or resizing it with learned potentials"}, "ground_state": {"method": "r²SCAN", "program": "dft", "energy_above_hull_meV_per_atom": 0, "band_gap_eV": 1.88, "magnetic_order": "none"}, "notes_on_the_results": {"notes": ["With 2% less and more volume (steps of 0.02 in ln V), and the shape and atoms relaxed, the pressure changes by +1.36 and −1.25 GPa, which is a bulk modulus of 65.2 GPa. Each 1% of volume changes a by 0.34% and c by 0.33%.", "The r²SCAN gap changes by +86 meV when squeezed and by −85 meV when stretched, so dE/d ln V is −4.29 eV and dE/dP is 65.8 meV per GPa.", "The gap stays direct, so the least direct gap has nearly the same slope."]}, "run_times": {"this_property": ["r²SCAN relaxation in a fixed cell, 5 runs (20 atoms, 162 k-points): from 26 s (2 steps) to 32 s (3 steps) on 16 vCPUs (AMD EPYC), summing to 2.4 min.", "r²SCAN single point with band energies, 3 runs (20 atoms, 36 k-points): from 30 s (bands at 19 k-points) to 33 s (bands at 20 k-points) on 4 vCPUs (AMD EPYC), summing to 95 s.", "Together these used 44 vCPU-minutes."]}}